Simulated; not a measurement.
{"formula": "Li5GaO4", "space_group": "Pmmn", "property": "relaxed structure and formation energy", "method": {"name": "r²SCAN", "program": "dft", "known_error": "On oxides and halides in our tests, it missed measured formation enthalpies by 0.07 eV per atom and volumes by 1% on average. Its competing phases and elements may have used any of our builds. Put on one zero, their energies agreed within 0.13 meV per atom in nine of ten, but about one magnetic run in fifty ended in another state."}, "notes": ["A learned potential took the relaxation's first steps, and DFT finished it. No distortion of lower symmetry was looked for, except any that an order of spins or orbitals brings, so the crystal may be unstable against one.", "The hull is built from a list of measured and predicted phases of these elements, in the same method. Most of those were relaxed by a learned potential and then loosely by DFT, which in a few left the potential's cell as it was.", "A label such as Li1 counts that element's sites, in the structure's order.", "The formation energy is relative to bcc Li, α-Ga and O₂ molecules.", "The gap in r²SCAN is typically 20 to 30% too narrow, by our tests."], "values": {"formation_energy_eV_per_atom": -2.09, "energy_above_hull_meV_per_atom": 11, "cohesive_energy_eV_per_atom": 4.3, "band_gap_eV": 4.7, "gap_is_direct": true, "least_direct_gap_eV": 4.7, "density_g_per_cm3": 2.94, "volume_Å3_per_atom": 9.53, "magnetic_order": "none", "dimensions_of_bonding": 3, "is_polar": false, "nearest_neighbours_Å": {"Ga–O": 1.84, "Li–O": 1.91}, "neighbours": {"Li1": "4 O (2 at 1.93 and 2 at 1.97 Å) [LiO₄ tetrahedron, angles 107 to 117°]", "Li2": "4 O at 1.91 to 2.15 Å [LiO₄, with angles of 91 to 124°]", "Ga": "4 O (2 at 1.84 and 2 at 1.86 Å) [GaO₄ tetrahedron, angles 107 to 115°]", "O1": "1 Ga at 1.86 Å and 5 Li (2 at 1.96, 1 at 1.97 and 2 at 2.04 Å)", "O2": "1 Ga at 1.84 Å and 5 Li (2 at 1.91, 1 at 1.93 and 2 at 2.15 Å)"}, "shortest_distances_of_other_pairs_Å": {"Li–Li": 2.39, "Li–Ga": 2.56}, "lowest_mixture_of_other_formulas": [{"formula": "Li2O", "space_group": "Fm-3m", "share_of_atoms": 0.6, "formation_energy_eV_per_atom": -1.982, "structure_is_from": "the Materials Project"}, {"formula": "LiGaO2", "space_group": "Pna2_1", "share_of_atoms": 0.4, "formation_energy_eV_per_atom": -2.217, "structure_is_from": "the Materials Project"}], "energy_above_that_mixture_meV_per_atom": -14}, "measured": ["Measured on Li5GaO4 (Pbca): volume 9.60 Å³/atom (diffraction)."], "structure": {"origin_choice": 2, "cell": {"a": 6.333, "b": 6.494, "c": 4.634}, "sites": [["Li", "2a", 0.25, 0.25, 0.2123], ["Li", "8g", 0.01, 0.5522, 0.2528], ["Ga", "2b", 0.25, 0.75, 0.7729], ["O", "4e", 0.25, 0.5098, 0.9911], ["O", "4f", 0.5048, 0.25, 0.4408]], "relaxed_in": "r²SCAN", "before_relaxation": {"source": "a guess, made by putting other elements into another crystal's structure, and relaxing or resizing it with learned potentials", "space_group": "Pmmn", "origin_choice": 2, "cell": {"a": 6.331, "b": 6.477, "c": 4.632}, "sites": [["Li", "2a", 0.25, 0.25, 0.2141], ["Li", "8g", 0.0095, 0.5519, 0.2521], ["Ga", "2b", 0.25, 0.75, 0.7712], ["O", "4e", 0.25, 0.5098, 0.9909], ["O", "4f", 0.5045, 0.25, 0.4418]]}}, "notes_on_the_results": {"notes": ["Through its 4 O, Li1 shares edges with 4 Li, and corners with 8 Li (Li–O–Li 97 to 115°) and 4 Ga. Through its 4 O, Li2 shares edges with 3 Li and 1 Ga, and corners with 10 Li (Li–O–Li 84 to 175°) and 2 Ga. Through its 4 O, Ga shares edges with 4 Li, and corners with 12 Li.", "The crystal lies 11 meV per atom above another structure of this formula, a measured one (COD 1528895) in space group Pbca. That structure has a formation energy of −2.101 eV per atom and 9.4 Å³ per atom, and is listed with 80 atoms in its primitive cell. On its own mesh of k-points, that structure's gap is 4.6 eV in r²SCAN.", "The relaxed crystal is itself among the listed phases, one built by analogy with a form of Li₅AlO₄.", "No moments survive from a start with parallel spins.", "The band gap is direct, at Γ."]}, "run_times": {"relaxation_and_ground_state": ["The learned potential PET-MAD, first guess at the structure, which DFT may not use (20 atoms): 13 s on 4 vCPUs (AMD EPYC).", "r²SCAN single point, 2 runs (20 atoms): 13 s (48 k-points, spin-polarised) and 13 s (200 k-points) on 4 vCPUs (Intel Xeon).", "r²SCAN relaxation (20 atoms, 48 k-points, 6 steps): 14 s on 4 vCPUs (Intel Xeon).", "r²SCAN single point with band energies (20 atoms, 48 k-points, bands at 87 k-points): 8 s on 16 vCPUs (Intel Xeon).", "r²SCAN single point with band energies (20 atoms, 48 k-points, bands at 4 k-points): 7 s on 4 vCPUs (Intel Xeon).", "Together these used 6.1 vCPU-minutes."]}}